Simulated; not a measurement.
{"formula": "NaLaTi2O6", "space_group": "Pmn2_1", "property": "spin–orbit splittings at the band edges", "method": {"name": "r²SCAN with spin–orbit coupling", "program": "dft", "known_error": "In our tests on 11 semiconductors with no atom heavier than tellurium, r²SCAN's split-off energies were typically 5% under the measured ones (in Carrier and Wei, arXiv:cond-mat/0403409), while its gaps are usually too narrow, and its spin splittings have had only one test against measurement (Sakano et al., arXiv:1205.3005)."}, "notes": ["The bands, and so the gap, were made self-consistent with spin–orbit coupling, with no atom moved.", "Coordinates of k are in the reciprocal axes of the conventional cell.", "The remaining notes are on the crystal's structure and ground state.", "The gap in r²SCAN is typically 20 to 30% too narrow, by our tests."], "values": {"r²SCAN_gap_without_the_coupling_eV": 2.58, "r²SCAN_gap_with_the_coupling_eV": 2.57, "valence_top_at": "zone-boundary point k = (0, 0.5, 0.5)", "conduction_bottom_at": "near k = (0, 0.02, 0)", "valence_spin_splitting_meV": 0, "conduction_spin_splitting_meV": 9, "conduction_spin_splitting_coefficient_α_eV_Å": 0.19}, "structure": {"cell": {"a": 7.712, "b": 5.481, "c": 5.455}, "sites": [["Na", "2a", 0, 0.2332, 0], ["La", "2a", 0, 0.7258, 0.4937], ["Ti", "4b", 0.2481, 0.2456, 0.4925], ["O", "2a", 0, 0.2581, 0.5622], ["O", "2a", 0, 0.7585, 0.9439], ["O", "4b", 0.2199, 0.971, 0.2835], ["O", "4b", 0.2192, 0.4736, 0.2306]], "relaxed_in": "r²SCAN", "starting_structure": "a calculated one from the Alexandria database"}, "ground_state": {"method": "r²SCAN", "program": "dft", "energy_above_hull_meV_per_atom": 23, "magnetic_order": "none"}, "notes_on_the_results": {"notes": ["Without the coupling, neither edge is a threefold level that lies clear of the other bands, so no split-off energy is given.", "Spins at the valence edge: the band's two branches lie within 1 meV of each other. At the zone-boundary point k = (0, 0.5, 0.5) the level is fourfold, or nearly, so no one linear coefficient describes it.", "Spins at the conduction edge: the band's two branches lie 8.6 meV apart. The edge lies 0.024 Å⁻¹ from Γ, where time reversal makes them meet, and 2.8 meV lower than the band there. Near Γ they part by 2αk, with a linear coefficient α of 0.19 eV Å along [0 1 0] and next to nothing across it. The spins keep mostly to one axis, along [1 0 0]. Their component along it makes up 100% of their squared length, with each direction of k weighted by its splitting squared. Rashba's pattern makes up 54% of the spins' squared length, with the same weights.", "The remaining notes are on the crystal's structure and ground state.", "The crystal lies 23 meV per atom above another structure of this formula, one from our own calculations in space group Pmc2_1."]}, "run_times": {"this_property": ["r²SCAN+SOC single point with band energies (20 atoms, 36 k-points, with a search for the band edges over many further k-points): 86 s on 16 vCPUs (Intel Xeon)."]}}